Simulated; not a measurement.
{"material": "amorphous Al₃₂B₃₁Si₂₅Zr₁₂ oxide", "nominal_atomic_percent": {"Al": 11.92, "B": 11.55, "O": 62.76, "Si": 9.31, "Zr": 4.47}, "how_its_cells_were_made": "The learned potential PET-MAD-S 1.6 cooled 6 melts of about 102 atoms (starting temperature 4000 to 4400 K) at 110 to 120 K/ps, with its pressure corrected to DFT's, to 45% of their starting temperature, and then to 300 K in a few ps. VASP, in r²SCAN+rVV10 without spin, then relaxed each glass's atoms and volume at 0 K. Springs kept the hot anions from pairing. So fast a quench leaves more disorder than a real glass has, and the composition may really crystallise or unmix.", "cell": "Number 1 of 6. One cell's values scatter about the glass's.", "atoms_in_the_cell": {"Al": 12, "B": 12, "O": 64, "Si": 9, "Zr": 5}, "structure": {"method": "A learned potential's quench, last relaxed in r²SCAN+rVV10 by our DFT code.", "cubic_cell_side_angstrom": 10.931, "positions_angstrom": {"Al": [[3.15, 5.28, 10.9], [2.49, 8.51, 0.33], [8.75, 8.21, 0.13], [5.69, 3.34, 0.89], [8.78, 3.74, 1.98], [9.95, 0.94, 2.83], [8.16, 8.97, 8.15], [3.2, 2.54, 1.6], [6.74, 8.92, 4.44], [3.35, 2.24, 6.75], [5.51, 0.93, 3.16], [7.06, 3.66, 4.51]], "B": [[1.64, 5.15, 3.7], [0.51, 3.31, 2.79], [9.15, 7.69, 5.75], [3.58, 0.24, 4.86], [4.79, 7.24, 5.88], [8.88, 3.39, 6.79], [0.1, 1.9, 9.83], [6.78, 9.58, 1.7], [9.49, 6.3, 1.5], [3.8, 7.3, 2.03], [7.65, 0.76, 4.34], [5.41, 8.15, 7.97]], "O": [[8.13, 6.92, 1.16], [0.68, 9.85, 7.47], [5.54, 4.52, 4.36], [6.64, 8.23, 8.47], [4.44, 9.1, 8.01], [2.65, 10.84, 8.82], [1.4, 5.3, 0.24], [2.52, 10.34, 5.14], [3.84, 3.8, 0.57], [5.35, 8.2, 5.18], [2.82, 0.97, 0.95], [9.8, 6.66, 2.84], [1.35, 9.79, 0.85], [4.12, 2.45, 8.3], [6.13, 5.03, 1.04], [1.81, 1.46, 6.84], [0.3, 1.44, 0.18], [7.94, 3.82, 5.94], [9.3, 8.65, 9.48], [10.66, 5.88, 9.17], [4.89, 2.33, 2.23], [1.68, 7.08, 7.29], [1.43, 4.33, 7.89], [7.82, 4.6, 3.22], [8.11, 8.01, 4.98], [5.23, 0.23, 9.42], [9.04, 2.06, 7.12], [6.73, 10.67, 4.45], [10.68, 3.21, 9.64], [1.45, 6.49, 3.78], [4.75, 6.74, 2.77], [9.22, 7.98, 7.1], [6.59, 1.79, 7.84], [9.73, 4.32, 7.36], [3.62, 5.64, 9.29], [3.54, 3.93, 6.11], [0.38, 8.78, 3.61], [1.3, 7.74, 10.02], [6.89, 1.93, 4.03], [6.68, 8.62, 2.67], [0.25, 1.02, 8.83], [3.85, 6.3, 5.42], [9.59, 4.97, 1.12], [8.43, 1.01, 9.53], [7.49, 9.43, 0.52], [0.53, 4.36, 3.67], [9.07, 0.39, 1.47], [10.31, 7.08, 5.33], [3.86, 9.22, 10.54], [0.72, 0.45, 2.61], [10.14, 2.72, 2.65], [4.01, 0.06, 3.54], [8.98, 0.67, 4.26], [8.06, 10.5, 7.39], [3.11, 8.48, 2.27], [7.53, 2.7, 1.3], [10.3, 7.19, 0.57], [5.96, 2.38, 10.36], [6.24, 10.86, 1.82], [4.17, 1.23, 5.57], [5.0, 7.01, 7.23], [3.37, 6.85, 0.8], [1.6, 2.88, 2.19], [2.91, 4.63, 3.65]], "Si": [[10.91, 7.23, 3.83], [8.06, 1.07, 7.94], [4.03, 4.79, 4.8], [0.46, 6.4, 10.55], [5.41, 1.79, 8.95], [10.88, 4.34, 8.49], [1.3, 0.47, 0.98], [4.03, 10.09, 9.23], [1.38, 0.34, 7.89]], "Zr": [[2.94, 5.59, 7.53], [1.99, 9.83, 3.3], [7.59, 0.88, 0.35], [0.23, 8.08, 8.07], [6.65, 6.17, 2.42]]}}, "density": {"method": "The volume that VASP's r²SCAN+rVV10 gave after the learned potential's quench.", "known_error": "It was 4% from the measured density (root mean square) in 45 oxide glasses and dense films.", "g_per_cm3": 2.78}, "thermal_conductivity": {"method": "Calculated by the harmonic theory of Allen and Feldman, in r²SCAN+rVV10 without spin, by our plane-wave PAW DFT code. That relaxed the cell's atoms again at its volume, to 0.003 eV/Å, and found its force constants by perturbation theory, at 500 eV and Γ. They were interpolated to 4×4×4 wavevectors, with the long-ranged forces of the Born charges. A mode's diffusivity sums its couplings to the others by the heat flux, and we gave that sum's delta function a Gaussian's standard deviation of 1.5 meV, which is four spacings of the lower half of the modes. The modes have Bose–Einstein statistics, and the structure is frozen at every temperature. Anharmonicity, the long free paths of sound waves, any electrons' heat and a film's interfaces are left out.", "known_error": "It usually reads low, and it failed its check on films. For about 55 bulk oxide glasses at room temperature, it gave a median 0.8 of the measured value, and 0.65 to 1.1 for eight in ten. About a quarter of those were measured as diffusivities, which we multiplied by our own heat capacities. For 19 oxide and nitride films the median was 0.8 too, but that range was 0.5 to 1.6, and it predicted the changes between one laboratory's films no better than assuming none. In–Zn and In–Ga–Zn oxides read 0.45 to 0.75, and no oxide of Hf or Zr could be checked. Other temperatures are nearly unchecked, and the cold values can be much lower still, as Si₃N₄'s was at 100 K.", "at_300_k_w_per_m_k": 0.778, "along_x_y_and_z_at_300_k_w_per_m_k": [0.817, 0.827, 0.689], "by_temperature_w_per_m_k": {"100 K": 0.393, "150 K": 0.541, "200 K": 0.646, "250 K": 0.722, "300 K": 0.778, "400 K": 0.854, "500 K": 0.901, "600 K": 0.931}}, "dielectric_response": {"method": "Perturbation theory in r²SCAN+rVV10 by our DFT code, on a shifted 2×2×2 mesh, with the ions' part from the harmonic modes at Γ. One soft mode can dominate that part in a cell.", "known_error": "These weren't themselves checked against measurements. In 356 oxide cells both constants were a median 2% above those of a method in VASP, whose static constant erred by about 25% against measured oxides. That one was 1.6 to 1.8 times too high for five of nine films with much La or Zr, and only 0.4 to 0.6 of the four highest measured constants, those of Nb₂O₅, SrTa₂O₆, LaLuO₃ and a bismuth borate.", "electronic_dielectric_constant": 2.59, "static_dielectric_constant": 6.08, "mean_born_charges_e": {"Al": 2.82, "B": 2.23, "O": -1.74, "Si": 3.26, "Zr": 4.34}}, "run_times": ["r²SCAN+rVV10 relaxation, perturbation theory with a field and Allen–Feldman sums in our DFT code (102 atoms): 392 s on 16 vCPUs (AMD EPYC)."]}